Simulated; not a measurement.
{"what": "the Si 2p and O 1s XPS lines at a defect", "defect": "a vacancy of O", "place": "3.8 Å from the electrode's outer plane at interface 1, in the amorphous SiO₂", "stack": "amorphous SiO₂ between Ru(0001) electrodes with 1.1 more O per nm²", "series": ["XPS lines: A vacancy of O, in a stack of amorphous SiO₂ between Ru(0001) electrodes with 1.1 more O per nm², by its depth"], "model": "The clean cell has 185 atoms and an area of 95 Å², with sides of 9.8 and 9.8 Å. It repeats the electrode and the oxide with no vacuum, so it's a shorted capacitor with two interfaces, whose outer planes of metal are 21.1 Å apart. The electrode is 5 atomic planes of hcp Ru(0001). It has r²SCAN's lattice. The oxide has 1 O atom beyond its formula for each interface. The learned potential PET-MAD melted the oxide and cooled it over 19 ps to its bulk's density, with springs that kept the electrode whole, the silica fully bonded and the layers from mixing. r²SCAN took the lowest of 2 such stacks, tried 14 local disturbances on it (none of the last round lowered it by over 0.06 eV), and relaxed its atoms and period. A later switch of two bonds lowered it by 0.7 eV, and is included. It is one model, and a real interface has many structures. A barrier comes from a straight line through the oxide's inner potentials, extended towards the metal, though in a glass they can bend. ", "method": "XPS binding energies by ΔSCF in VASP 6.6.1, with plane waves to 420 eV and PAW potentials, in the meta-GGA r²SCAN, the meta-GGA LAK and the GGA PBEsol, each self-consistent. A binding energy is the total energy with one core electron taken from one atom, less the ground state's, with the atoms held. The valence electrons relax about the hole. The hole is spherical and has no spin, and the other core electrons are frozen, so there are no multiplets, spin–orbit splittings, satellites or widths. The structures were relaxed beforehand in our DFT code's r²SCAN. The runs have the one k-point (¼, ¼, 0), 0.2 eV of Gaussian smearing and no spin. The electron goes to the Fermi level, so the cell stays neutral. The hole's periodic images are removed by this study's own model of a Gaussian charge between grounded plates, with the oxide's calculated optical permittivity. The metal's electrons screen the hole, partly on its own atom, whose gain is counted in the bands within about 1 eV of the Fermi level. Holes are made only in the metal and within about 5.5 Å of it, since in so small a cell a further one and its images can pull the oxide's conduction band down to the Fermi level. The defect has the lowest form that a search found near its site, from starts that were built by rule or proposed by learned potentials. It's named as it was built, and its bonds show what it became. Only a few of the added and near atoms have a hole. Most near ones were picked for a bond to an added atom or for the largest change of their potential in our DFT code, so they aren't typical. The Fermi level sets its charge. Its own images are removed by that model too, with the static permittivity and a charge that is fitted to the far atoms' levels. The PAW files are O, Ru_sv and Si_GW. Where mixing didn't settle, a run went on by direct minimisation, and any error from FEXCP is that first try's.", "known_errors": "Against measurements, this study's HSE06 values (r²SCAN's at metals) were off on average by 0.32 eV (28.4%) in 55 shifts of atoms at interfaces or defects (with the right sign in 50 of the 51 of 0.3 eV or more), 0.33 eV (12.1%) in 16 shifts between layers (with the right sign in 16 of the 16 of 0.3 eV or more) and 0.42 eV (42% of a typical shift of 1 eV) in 38 lines counted from another element's or from a metal's Fermi level. Our marks are 25% with nine right signs in ten for each of the first two groups, and 0.5 eV for the third. By those, the first misses. Without GeO₂'s values, whose miss led us to change Ge's PAW file, the first group was 0.29 eV (26.6%) off, and the first misses. 49 more measured values have no calculated one. A measured peak's assignment to a bonding is itself often inferred, and some were measured on another shell, as Ga's and Ge's 3d. Of the shifts in the first two groups, Si's 36 were 0.20 eV (10.8%) off; O's 12 were 0.50 eV (32.1%) off. As a test of the frozen core, HSE06's shifts between gas molecules were set against all-electron ΔSCF in PySCF: Si 2p was, on average over 5 shifts, 0.26 eV (12%) too large; O 1s was, on average over 15 shifts, 0.02 eV (1%) off. The oxide's binding energies include this model's interface dipole, and are probably too high: against 18 measurements, such stacks' barriers for electrons in our DFT code's HSE06 were 0.8 eV off on average (25%) with oxidised interfaces and 1.3 eV (42%) with stoichiometric ones, mostly too low. In r²SCAN, in two stacks on Ru, a 4 × 4 mesh of k-points lowered the metal's line by 0.12 to 0.13 eV, which can be most of a metal atom's shift, and six of the oxide's by up to 0.06 eV (6% of a shift of 1 eV). In four stacks, twice the area moved eight of the oxide's lines by −0.07 to +0.12 eV. It raised most those whose hole draws part of an electron into the oxide, as happens where the barrier is low. ", "conventions": "A shift is positive where the binding energy is higher, and counts from a layer's mean line in the clean stack: Si 2p and O 1s from that of the amorphous SiO₂. A mean line is that of the layer's regular inner atoms, with their mean initial state and the mean screening of up to three of them. In the oxide they are those 3 to 5.5 Å from the metal, which screens them more than it would a thick film, and so unevenly that this zero is uncertain by a few tenths of an eV. A shift's initial-state part is that of the core's Kohn–Sham level in the ground state, and its final-state part is the rest, which comes from how the hole is screened. Each binding energy is calculated as a difference from the same line in a gas, and put on an absolute scale by the measured Si 2p at 107.3 eV in SiH₄ (as given in Ozaki, arXiv:1607.05544, 2016) and O 1s at 539.9 eV in H₂O (as given in Huang, J. Chem. Theory Comput., 20, 7990, 2024). A shift uses no measured value. Bader charges are our DFT code's, in r²SCAN, without the hole. Atoms keep their numbers in the clean stack. A depth counts from the plane that divides two layers, which an interface's own atoms can lie on either side of. Added atoms follow the last. A change is an atom's binding energy with the defect, less its own in the clean stack. Places in Å count from the defect's centre, with z across the layers.", "mean_lines_of_the_clean_stack": [{"line": "Si 2p", "layer": "amorphous SiO₂", "inner_atoms": 11, "of_which_a_hole_counts_in_the_mean": 3, "shift_eV": "the zero", "standard_deviation_of_their_initial_state_shifts_in_PBEsol_eV": 0.17}, {"line": "O 1s", "layer": "amorphous SiO₂", "inner_atoms": 19, "of_which_a_hole_counts_in_the_mean": 3, "shift_eV": "the zero", "standard_deviation_of_their_initial_state_shifts_in_PBEsol_eV": 0.19, "part of the line that is screening by the other layers, in the continuum model, eV": -0.68}], "the_same_atoms_in_the_clean_stack": [{"atom": "Si104", "place": "4.7 Å into the amorphous SiO₂ from the electrode's outer plane at interface 1", "bonds_angstrom": {"O184": 1.601, "O94": 1.605, "O172": 1.627, "O113": 1.648}, "bader_charge": 3.37, "Si 2p shift, eV": {"r²SCAN": -0.1, "LAK": -0.09, "PBEsol": -0.07}, "parts_of_PBEsol's_shift_eV": {"initial_state": -0.09, "final_state": 0.02}, "Si 2p binding energy from the Fermi level, eV": {"r²SCAN": 103.56, "LAK": 103.77, "PBEsol": 103.28}, "its_gain_of_electrons_with_the_hole_in_r²SCAN": 0.01}, {"atom": "Si127", "place": "2.7 Å into the amorphous SiO₂ from the electrode's outer plane at interface 1", "bonds_angstrom": {"O181": 1.608, "O184": 1.621, "O139": 1.638, "O165": 1.649}, "bader_charge": 3.34, "Si 2p shift, eV": {"r²SCAN": -1.64, "LAK": -1.68, "PBEsol": -1.47}, "parts_of_PBEsol's_shift_eV": {"initial_state": -0.59, "final_state": -0.88}, "Si 2p binding energy from the Fermi level, eV": {"r²SCAN": 102.02, "LAK": 102.17, "PBEsol": 101.88}, "its_gain_of_electrons_with_the_hole_in_r²SCAN": 0.01}, {"atom": "O113", "place": "4.2 Å into the amorphous SiO₂ from the electrode's outer plane at interface 1", "bonds_angstrom": {"Si85": 1.622, "Si104": 1.648}, "bond_angles_degrees": [122], "bader_charge": -1.68, "parts_of_PBEsol's_shift_eV": {"initial_state": 0.08, "final_state": 0.37}, "O 1s binding energy from the Fermi level, eV": {"r²SCAN": 532.74, "LAK": 532.83, "PBEsol": 532.68}, "its_gain_of_electrons_with_the_hole_in_r²SCAN": 0.0}], "with_the_defect": [{"place": "3.8 Å into the amorphous SiO₂ from the electrode's outer plane at interface 1", "new_bonds_angstrom": {"Si104–Si127": 2.49}, "atoms_with_a_hole": [{"atom": "Si104", "which": "1.3 Å from the defect's centre", "place": "4.4 Å into the amorphous SiO₂ from the electrode's outer plane at interface 1", "bonds_angstrom": {"O94": 1.629, "O172": 1.656, "O113": 1.667, "Si127": 2.486}, "bader_charge": 2.44, "parts_of_PBEsol's_shift_eV": {"initial_state": -0.12, "final_state": -0.8}, "Si 2p binding energy from the Fermi level, eV": {"r²SCAN": 102.6, "LAK": 102.81, "PBEsol": 102.43}, "its_gain_of_electrons_with_the_hole_in_r²SCAN": 0.01, "change_eV": {"r²SCAN": -0.96, "LAK": -0.97, "PBEsol": -0.84}, "parts_of_PBEsol's_change_eV": {"initial_state": -0.03, "final_state": -0.81}}, {"atom": "Si127", "which": "1.3 Å from the defect's centre", "place": "2.9 Å into the amorphous SiO₂ from the electrode's outer plane at interface 1", "bonds_angstrom": {"O181": 1.622, "O165": 1.665, "O139": 1.667, "Si104": 2.486}, "bader_charge": 2.6, "Si 2p shift, eV": {"r²SCAN": -2.13, "LAK": -2.19, "PBEsol": -1.88}, "parts_of_PBEsol's_shift_eV": {"initial_state": -0.62, "final_state": -1.26}, "Si 2p binding energy from the Fermi level, eV": {"r²SCAN": 101.52, "LAK": 101.67, "PBEsol": 101.47}, "its_gain_of_electrons_with_the_hole_in_r²SCAN": 0.01, "change_eV": {"r²SCAN": -0.49, "LAK": -0.51, "PBEsol": -0.41}, "parts_of_PBEsol's_change_eV": {"initial_state": -0.03, "final_state": -0.38}}, {"atom": "O113", "which": "2.6 Å from the defect's centre", "place": "4.1 Å into the amorphous SiO₂ from the electrode's outer plane at interface 1", "bonds_angstrom": {"Si85": 1.623, "Si104": 1.667}, "bond_angles_degrees": [127], "bader_charge": -1.68, "O 1s shift, eV": {"r²SCAN": 0.04, "LAK": 0.05, "PBEsol": 0.04}, "parts_of_PBEsol's_shift_eV": {"initial_state": 0.01, "final_state": 0.03}, "O 1s binding energy from the Fermi level, eV": {"r²SCAN": 532.31, "LAK": 532.41}, "its_gain_of_electrons_with_the_hole_in_r²SCAN": 0.0, "change_eV": {"r²SCAN": -0.43, "LAK": -0.42, "PBEsol": -0.41}, "parts_of_PBEsol's_change_eV": {"initial_state": -0.07, "final_state": -0.34}}], "near_atoms_angstrom": {"Si104": [-0.9, 0.63, 0.63], "Si127": [0.97, 0.05, -0.9], "O94": [-0.41, 0.57, 2.18], "O181": [0.81, -1.36, -1.7], "O172": [-2.32, -0.22, 0.61], "O139": [2.51, 0.11, -0.27], "O165": [0.83, 1.25, -2.04], "O113": [-1.2, 2.23, 0.29], "O178": [1.24, -2.16, 2.45], "O86": [2.82, 0.11, 2.26], "Si122": [3.66, 0.16, 0.87], "Ru74": [0.44, -3.72], "Si134": [-0.46, 0.57, 3.8], "Si115": [-3.42, -1.09, 1.46], "Si153": [1.99, -0.85, 3.22], "Si85": [-2.17, 3.24, 1.11], "O92": [-2.76, -2.57, 1.64]}, "PBEsol's initial-state changes of the near atoms' lines, with no hole, eV": {"Si104 2p": -0.03, "Si127 2p": -0.03, "O94 1s": 0.14, "O181 1s": 0.06, "O172 1s": 0.03, "O139 1s": 0.09, "O165 1s": 0.0, "O113 1s": -0.07, "O178 1s": 0.02, "O86 1s": -0.05, "Si122 2p": 0.1, "Ru74 3d": -0.02, "Si134 2p": 0.06, "Si115 2p": 0.11, "Si153 2p": -0.01, "Si85 2p": -0.03, "O92 1s": -0.04}}], "agreement_of_the_functionals_on_the_changes": {"margin": 0.1, "all methods": {"on_each_atom's_sign": {"agree": 3, "disagree": 0}, "on_each_pair's_order": {"agree": 2, "disagree": 0, "too_close_to_tell": 1}}, "LAK against r²SCAN": {"on_each_atom's_sign": {"agree": 3, "disagree": 0}, "on_each_pair's_order": {"agree": 2, "disagree": 0, "too_close_to_tell": 1}, "mean_difference": -0.00667, "mean_absolute_difference_as_percent_of_the_mean_size": 2.1, "mean_absolute_difference_in_changes_between_atoms_as_percent_of_their_mean_size": 5.7}, "PBEsol against r²SCAN": {"on_each_atom's_sign": {"agree": 3, "disagree": 0}, "on_each_pair's_order": {"agree": 2, "disagree": 0, "too_close_to_tell": 1}, "mean_difference": 0.0733, "mean_absolute_difference_as_percent_of_the_mean_size": 11.7, "mean_absolute_difference_in_changes_between_atoms_as_percent_of_their_mean_size": 18.9}}, "median minutes for one hole on 32 CPUs, with each functional starting from the last one's orbitals": {"PBEsol": 12.2, "r²SCAN": 5.6, "LAK": 14.6}, "run_times": ["single points of the ground state in VASP, in PBEsol, then r²SCAN, then LAK, 2 runs (184 to 185 atoms): 3,455 to 3,720 s each on 32 vCPUs (AMD EPYC).", "single points with a core hole in VASP, in PBEsol, then r²SCAN, then LAK, 12 runs (184 to 185 atoms): 1,338 to 3,732 s each on 32 vCPUs (AMD EPYC, Intel Xeon)."]}